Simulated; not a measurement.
{"formula": "NbCrB3", "space_group": "Cmcm", "property": "magnetocrystalline anisotropy and orbital moments", "method": {"name": "r²SCAN with spin–orbit coupling, in the projected form, by second variation, summed by tetrahedra", "program": "dft", "known_error": "On 20 ferromagnetic metals in our tests, given their measured structures and orders, it had the measured easy direction for 16 and the anisotropy constant within a factor of two for 10, but another order can reverse its sign. r²SCAN has no unique form for spins that can tilt. On 60 random magnets with small cells, in the DFT code but with smearing, older PAW data and coarser k-meshes, the spin–orbit part in its multicollinear form, which we trust less, differed from the projected form's by a median of 21%, and had the other sign for 6. In the projected form, second variation came within 10% of self-consistent runs for 56 of the 58 of those that had both."}, "notes": ["In the calculated order, spins are opposed in half of the Cr–Cr pairs at 2.77 Å and in all at 3.03 Å. The real crystal's pattern can be another.", "The anisotropy is for 0 K, and includes the dipolar energy. We haven't tested the orbital moments against measurements.", "The remaining notes are on the crystal's structure and ground state.", "r²SCAN puts the magnetic metals Cr, Fe and Co too low in energy beside many of their compounds, so one that has been made can seem unstable, most of all where that element is among its competing phases.", "A non-collinear magnetic order, of which none was calculated, may be lower.", "r²SCAN can give a metal moments that are too large, or that the real one lacks, and can choose the wrong order."], "structure": {"cell": {"a": 3.247, "b": 18.464, "c": 3.032}, "sites": [["Nb", "4c", 0, 0.0735, 0.25], ["Cr", "4c", 0, 0.7948, 0.25], ["B", "4c", 0, 0.3754, 0.25], ["B", "4c", 0, 0.4755, 0.25], ["B", "4c", 0, 0.6758, 0.25]], "relaxed_in": "r²SCAN", "starting_structure": "a guess, made by putting other elements into a known structure and scaling its cell"}, "values": {"anisotropy_constant_MJ_per_m3": 0.054, "anisotropy_energy_meV_per_magnetic_atom": 0.015, "easy_axis": "[0 0.17 1]", "hard_axis": "a", "direction_is_clear_of_the_k_point_error": true, "orbital_moments_μB": {"spins along [0 0.17 1]": {"Cr": -0.004}, "spins along [0 −0.16 1]": {"Cr": -0.003}}}, "ground_state": {"method": "r²SCAN", "program": "dft", "energy_above_hull_meV_per_atom": 4, "magnetic_order": "antiferromagnetic"}, "notes_on_the_results": {"notes": ["Spin–orbit coupling is added to the collinear state by second variation. In r²SCAN the spin moments within atomic spheres are Cr ±1.69 μB.", "The easiest direction is [0 0.17 1]. Spins along [0 −0.16 1] cost 0.0152 meV per magnetic atom more, and along a, the hardest, 0.0372. The barrier between the first two is K = 0.054 MJ/m³, to within about 0.007 from the k-points and how they are summed. The order has less symmetry than the crystal, and these directions are for one of its domains.", "In meV per magnetic atom, the energy along [0 −0.16 1] less that along [0 0.17 1] is made of +0.043 from spin–orbit coupling in second variation with smearing, +0.004 from removing the smearing and −0.031 from the dipolar fields between the atoms (without a sample's shape). Half the change in each element's spin–orbit energy is Nb −0.020, Cr +0.061, B +0.000. That splits what two elements cause together equally between them, and would add up to the first part if second order were exact.", "Orbital moments are means over a site's atoms, projected on orthogonalised (Löwdin) atomic orbitals, in second variation, and positive where parallel to the atom's spin.", "The dipolar part is summed over the spin density of the run without spin–orbit coupling. It leaves out each atom's field on itself, taking an atom to be all the points that lie nearest to it.", "In its projected form, r²SCAN sees the spin density only along the direction that is being tested, so a tilt of the spins away from that direction has no exchange field.", "The finest k-mesh has 2,160 points. The directions' energies are summed on it by tetrahedra, which have no smearing but converge more slowly with the k-mesh. The density, the spin and orbital moments and the elements' shares have a Gaussian smearing of 0.1 eV. The PAW data and the cutoff, of 528 eV, are the defaults of the DFT code."]}, "run_times": {"this_property": ["r²SCAN single point (20 atoms, 270 k-points, spin-polarised): 22 s on 8 vCPUs (Intel Xeon).", "NumPy and SciPy, dipolar sum over the spin density: 6 s on 8 vCPUs (Intel Xeon).", "r²SCAN single point with force-theorem magnetic anisotropy, continued from the converged state (20 atoms, 270 k-points, 2,160-point k-mesh for the non-self-consistent bands, spin-polarised): 6.8 min on 8 vCPUs (Intel Xeon).", "Together these used 58 vCPU-minutes."]}}